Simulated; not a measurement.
{"formula": "MnSn2Te4", "space_group": "C2/m", "property": "magnetic ground state among collinear orders", "method": {"name": "r²SCAN+rVV10", "program": "dft", "known_error": "On metals of V to Ni other than oxides and halides in our tests, it told rightly whether a magnet has a net moment or is an antiferromagnet in 82 of 96, made strong magnets' net moments 14% too large on average, and gave moments to 13 of 22 that have no magnetic order. Its competing phases and elements may have used any of our builds. Put on one zero, their energies agreed within 0.13 meV per atom in nine of ten, but about one magnetic run in fifty ended in another state."}, "notes": ["The moments are spins alone, and a site's is that within a sphere whose radius is about 0.4 of its atom's shortest bond.", "A label such as Te2 counts that element's sites, in the structure's order.", "The values with spin–orbit coupling rest on a further run, with no atom moved and the spins started along c. All the others leave it out.", "Plain r²SCAN's moments in the antiferromagnetic metals that we tested were about right where the measured ones are large, but 1 to 2 μB too high where those are about 2 μB or less. Plain r²SCAN also gives moments, small or large, to many metals that have no magnetic order."], "caution": "Some of these results are doubtful; see the notes after them.", "structure": {"cell": {"a": 15.377, "b": 4.131, "c": 7.333, "beta": 115.52}, "sites": [["Mn", "2a", 0, 0, 0], ["Sn", "4i", 0.2633, 0, 0.2836], ["Te", "4i", 0.1108, 0, 0.4424], ["Te", "4i", 0.3863, 0, 0.0388]], "relaxed_in": "r²SCAN+rVV10", "starting_structure": "a calculated one from the Alexandria database"}, "values": {"magnetic_order": "antiferromagnetic", "kind_of_order_is_decided_in_this_method": true, "net_moment_μB_per_formula_unit": 0.0, "site_moments_μB": {"Mn": [4.2, -4.2], "Te2": [0.09, -0.09]}, "with_spin_orbit": {"sizes_of_spin_moments_μB": {"Mn": 4.2}}, "without_it_on_the_same_k_points": {"sizes_of_spin_moments_μB": {"Mn": 4.2}}, "list_of_orders": [{"order": "the ground state's order (spins opposed in none of the Mn–Mn pairs at 4.15 Å, all at 7.35 Å and all at 7.89 Å)", "energy_meV_per_magnetic_atom": -26}, {"order": "parallel spins", "energy_meV_per_magnetic_atom": 0}, {"order": "spins opposed in none of the Mn–Mn pairs at 4.15 Å, all at 7.35 Å and none at 7.89 Å", "energy_meV_per_magnetic_atom": 0.6}, {"order": "spins opposed in all of the Mn–Mn pairs at 4.15 Å, none at 7.35 Å and half at 7.89 Å", "energy_meV_per_magnetic_atom": 3.2}]}, "ground_state": {"method": "r²SCAN+rVV10", "program": "dft", "energy_above_hull_meV_per_atom": 48}, "notes_on_the_results": {"notes": ["By their coarse meshes of k-points, the list's energies can be several meV off.", "Spins are parallel out to 4.13 Å, and opposed in all of the Mn–Mn pairs at 7.33 Å and in all at 7.96 Å.", "This is the lowest state found from six collinear starts. The list's distances and energies, per Mn, are from rougher runs with fewer k-points, on the structure relaxed from parallel spins. With the two compared states relaxed and with the full k-points, this state lies 29 meV per Mn below parallel spins. The list leaves out further states, from +5.2 up."]}}